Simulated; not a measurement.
{"formula": "BiO(IO3)", "space_group": "Pca2_1", "property": "point defect", "of": {"defect": "O vacancy", "site": ["O", "4a", 0.1177, 0.2189, 0.3859]}, "method": {"name": "HSE06 supercell at one k-point, with the atoms held where r²SCAN+rVV10 left them after a search in PBEsol, and corrected for its size", "program": "VASP 6.6.1, with our DFT code for the band gap and the permittivities, and pydefect 0.10.1 for the correction", "known_error": "Seven anion vacancies' levels were 0.5 eV from measured ones on average."}, "notes": ["In such a compound of Bi, HSE06's gap may be too wide as well as too narrow, and the levels' depths err with it.", "The remaining notes are on the crystal's structure and ground state.", "Without spin–orbit coupling, a wide gap in r²SCAN+rVV10 of an oxide of Bi is typically within about 10% of the measured edge of absorption.", "With spin–orbit coupling a gap in r²SCAN+rVV10 is usually too narrow, so it needn't be nearer the real one than the gap without."], "caution": "Some of these results are doubtful; see the notes after them.", "structure": {"cell": {"a": 5.621, "b": 11.016, "c": 5.702}, "sites": [["Bi", "4a", 0.016, 0.1102, 0], ["I", "4a", 0.0021, 0.368, 0.4776], ["O", "4a", 0.1177, 0.2189, 0.3859], ["O", "4a", 0.1531, 0.7017, 0.227], ["O", "4a", 0.2398, 0.001, 0.7359], ["O", "4a", 0.2418, 0.4315, 0.1342]], "relaxed_in": "r²SCAN+rVV10", "starting_structure": "a measured one from the Crystallography Open Database"}, "values": {"host_band_gap_eV": 3.54, "stable_charges": [2, 0], "further_charges_may_be_stable": true, "transition_levels": [{"charges": "+2/0", "above_valence_band_eV": 1.56, "below_conduction_band_eV": 1.99}]}, "ground_state": {"method": "r²SCAN+rVV10", "program": "our DFT code", "energy_above_hull_meV_per_atom": 0, "magnetic_order": "none"}, "notes_on_the_results": {"notes": ["Charges from +2 to 0 were calculated, in a supercell of 96 atoms whose images lie 11.4 Å apart. There, at one mean-value k-point, away from Γ, VASP relaxed seven defect structures with PBEsol, and then, with r²SCAN+rVV10, the best at each charge that the defect held. A relaxation stops, often at its first step in the second functional, once it is predicted to gain under 4 meV more in the first or 8 meV in the second, and that gain is counted. One that runs out of steps may have up to 50 meV left. The size correction (after Kumagai and Oba) uses a static permittivity of 17 to 41 by axis. Of three sites it is on the one that is lowest at a charge of +2, by 0.00 and 0.13 eV in PBEsol. Its other charges were started only there, and on another site its levels may differ. Of the four sites that O has, only three were calculated.", "VASP then ran HSE06 on three of the defect's structures and on the perfect cell, with the atoms held. Those are the states that were stable in r²SCAN or might become so, and the hybrid hasn't tested any other charge. The valence-band top is the perfect cell's highest level, moved by r²SCAN's step from its k-point to the true top, and the gap of 3.5 eV is HSE06's by our DFT code. These values leave out spin–orbit coupling, which narrows the ground state's gap by 0.23 eV.", "As the Fermi level rises through the gap, the defect's charge goes from +2 to 0. (+2/0) lies 1.56 eV above the valence-band top and 1.99 eV below the conduction-band bottom. It takes more than one electron at once (negative U), and there the charge +1 lies 0.34 eV higher. No negative state was found to be stable in the gap.", "Counting from the valence-band top, the study from r²SCAN+rVV10's energies, in the same gap, has (+2/0) at 1.50 eV.", "At a charge of +2, its nearest I (at first 1.84 Å away) moves about 0.6 Å outwards. At a charge of 0, its nearest I (at first 1.84 Å away) moves about 0.25 Å inwards.", "At a charge of 0, HSE06 leaves a force of 0.9 eV/Å, net of any in the perfect cell, on an atom, so that state might gain up to some tenths of an eV by relaxing.", "No run was made at a negative charge, since the search stops where PBEsol shows no level of the defect's own for more electrons, so such a state isn't ruled out."]}, "run_times": {"this_property": ["Our DFT code, r²SCAN single point (24 atoms, 24 k-points): 15 s on 4 vCPUs (AMD EPYC).", "Our DFT code, r²SCAN single point (24 atoms, 120 k-points): 10 s on 16 vCPUs (AMD EPYC).", "Our DFT code, r²SCAN single point with band energies, 3 runs (24 atoms, 24 k-points): from 13 s (bands at 48 k-points) to 21 s (bands at 61 k-points) on 16 vCPUs, summing to 54 s.", "Our DFT code, HSE06 single point with band energies (24 atoms, 24 k-points, bands at 4 k-points): 2.8 min on 16 vCPUs (AMD EPYC).", "Our DFT code, r²SCAN single point with band energies (24 atoms, 75 k-points, bands at 4 k-points): 31 s on 4 vCPUs (AMD EPYC).", "Our DFT code, r²SCAN DFPT Γ-point phonons, permittivity and Born charges with their ground state (24 atoms, 24 k-points, further k-points of its own for the field's response): 1.8 min on 16 vCPUs (AMD EPYC).", "Our DFT code, r²SCAN DFPT Γ-point phonons with their ground state (24 atoms, 100 k-points): 3.3 min on 16 vCPUs (AMD EPYC).", "pydefect, finite-size charge corrections, 10 runs: 2 to 3 s each on 4 vCPUs, summing to 21 s.", "Its runs, timed or not, include those on the perfect crystal, and the semilocal search for the defect's structures."]}}